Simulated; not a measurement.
{"formula": "SrLaRh4", "space_group": "F-43m", "property": "plasma frequency and Fermi velocity", "method": {"name": "r²SCAN", "program": "The DFT code and BoltzTraP2 26.3.1", "known_error": "In our tests on 28 metals, its plasma frequencies missed the measured ones by 13% in the median and were mostly too high, most of all in the magnets Fe and FeSn, at 1.7 and 2.6 times the measured."}, "notes": ["BoltzTraP2 interpolated the bands from 72 irreducible k-points. The sums over the Fermi surface are at 300 K, without spin–orbit coupling. The plasma frequency is Drude's, unscreened. All electrons are taken to have one mean free path λ, which isn't calculated. Correlations that make electrons heavier are left out."], "structure": {"cell": {"a": 7.673}, "sites": [["Sr", "4a", 0, 0, 0], ["La", "4c", 0.25, 0.25, 0.25], ["Rh", "16e", 0.625, 0.625, 0.625]], "relaxed_in": "r²SCAN", "starting_structure": "a calculated one from the Alexandria database"}, "values": {"plasma_frequency_eV": 4.24, "rms_fermi_velocity_1e5_m_per_s": 4.35, "resistivity_times_mean_free_path_1e-16_ohm_m2": 12.9}, "ground_state": {"method": "r²SCAN", "program": "dft", "energy_above_hull_meV_per_atom": 0, "magnetic_order": "none"}, "notes_on_the_results": {"notes": ["On their own k-mesh, these sums have 0.68 states per eV and atom at the Fermi level."]}, "run_times": {"this_property": ["r²SCAN single point with band energies, 3 runs (6 atoms, 432 k-points): from 10 s (bands at 35 k-points) to 31 s (bands at 320 k-points) on 4 vCPUs (AMD EPYC), summing to 53 s.", "BoltzTraP2, band interpolation and Boltzmann transport, 2 runs (6 atoms, 5 bands): 6 s (35 irreducible k-points) and 6 s (72 irreducible k-points) on 4 vCPUs (Intel Xeon).", "Together these used 4.3 vCPU-minutes."]}}